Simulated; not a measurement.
{"formula": "NbSe2", "space_group": "P6_3/mmc", "property": "pair of antisites", "of": {"defect": "Nb and Se on each other's sites", "charge": 0}, "method": {"name": "r²SCAN+rVV10 supercell, relaxed in a fixed cell", "program": "dft", "known_error": "It wasn't checked against measurement; in seven tests a larger cell changed it by up to 0.34 eV, and may change it by more where the two atoms aren't neighbours or leave their sites."}, "notes": ["The remaining notes are on the crystal's structure and ground state.", "r²SCAN+rVV10 can give a metal moments that are too large, or that the real one lacks, and can choose the wrong order."], "caution": "The crystal's structure or ground state is in some doubt; see the notes after the results.", "values": {"energy_to_exchange_two_nearby_atoms_eV": null}, "structure": {"cell": {"a": 3.472, "c": 12.994}, "sites": [["Nb", "2c", "1/3", "2/3", 0.25], ["Se", "4f", "1/3", "2/3", 0.6216]], "relaxed_in": "r²SCAN+rVV10", "starting_structure": "a calculated one from the Materials Project"}, "ground_state": {"method": "r²SCAN+rVV10", "program": "dft", "energy_above_hull_meV_per_atom": 0, "magnetic_order": "ferromagnetic", "kind_of_order_is_decided_in_this_method": false}, "notes_on_the_results": {"notes": ["Its energy isn't settled. It changes the moments of atoms over 5.1 Å away by up to 0.5 μB, so the supercell has left the crystal's magnetic state. In a supercell of 54 atoms that repeats every 10.4 Å, the calculation gave 6.07 eV for the exchange of Nb–Se (4.34 Å). The cell's net moment changed by −12.89 μB. A lone swap's energy in this crystal may be very different, so nothing here counts as a value. A learned potential (PET-OMat) gave DFT its first guess.", "The remaining notes are on the crystal's structure and ground state.", "The magnetic order is undecided, since the lowest states are too close to rank with confidence."]}, "run_times": {"this_property": ["The learned potential PET-OMat, relaxations of a supercell with an antisite pair, 2 runs (54 atoms): 27 s (1 defect position) and 64 s (2 defect positions) on 16 vCPUs.", "r²SCAN+rVV10 relaxation in a fixed cell, 6 runs (54 atoms, 3×3×3 k-mesh, spin-polarised): from 6.5 min (8 steps) to 24 min (24 steps) on 16 vCPUs (AMD EPYC), summing to 97 min.", "r²SCAN+rVV10 single point, 7 runs (spin-polarised): from 13 s (6 atoms, 1,620 k-points) to 5.1 min (54 atoms, 3×3×3 k-mesh) on 16 vCPUs (AMD EPYC), summing to 23 min.", "r²SCAN+rVV10 single point (6 atoms, 243 k-points, spin-polarised): 10 s on 4 vCPUs (AMD EPYC).", "r²SCAN+rVV10 single point (54 atoms, 180 k-points, spin-polarised): 14 min on 32 vCPUs (Intel Xeon).", "Together these used 39 vCPU-hours.", "Its runs, timed or not, include those on the perfect crystal."]}}